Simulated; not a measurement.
{"formula": "Hf2CuAs", "space_group": "P2_1/m", "property": "optical response and colour of a metal", "method": {"name": "r²SCAN", "program": "dft", "known_error": "In our tests on 21 metals, its reflectance near 633 nm missed the measured one by 4 percentage points in the median, but by 19 to 28 in copper, TiN and AuAl₂, and in an earlier test by 38 in VN."}, "notes": ["The spectrum is that of independent particles, without local fields or spin–orbit coupling. The free electrons' damping isn't calculated, but taken as 0.1 eV. The transitions between bands are smeared by 0.1 eV, and their lifetimes, which would smooth peaks and dips, are left out.", "A reflectance is a flat surface's at normal incidence, and the colour is that of its mirror reflection in daylight. They and ε are means over polarisations. The film is free-standing and has that mean ε, and the sunlight is AM1.5G. The sphere is far smaller than the wavelength, and a value for a range is a mean over photon energy.", "r²SCAN puts the filled d bands of Cu too high, so any transitions from them begin too low, in a true metal by some tenths of an eV.", "The lowest plasmon is taken as the first energy at which ε₁ rises through zero with an ε₂ under 2, or under 5 if that zero is sharp. The strongest peak of energy loss can lie far higher. Over 8 eV ε₁ often grazes zero, so the plasmon can be many eV wide, and another zero could have counted. Its energy hasn't been tested against measurement."], "structure": {"cell": {"a": 5.305, "b": 3.677, "c": 7.597, "beta": 110.33}, "sites": [["Hf", "2e", 0.2155, 0.25, 0.4239], ["Hf", "2e", 0.7282, 0.25, 0.9291], ["Cu", "2e", 0.1329, 0.25, 0.7898], ["As", "2e", 0.6331, 0.25, 0.2904]], "relaxed_in": "r²SCAN", "starting_structure": "a calculated one from the Alexandria database"}, "values": {"unscreened_plasma_energy_of_free_electrons_eV": 3.97, "least_unscreened_plasma_energy_over_polarisations_eV": 2.61, "polarisation_of_plasmon_and_onset": "in the direction in which the crystal conducts best", "lowest_plasmon_eV": 18.24, "interband_onset_eV": null, "reflectance_percent": {"450 nm": 42, "550 nm": 40, "633 nm": 43, "650 nm": 43}, "permittivity_at_633_nm": {"ε1": 5.1, "ε2": 14}, "interband_ε2": {"0.5 eV": 33, "0.75 eV": 29, "1 eV": 20, "1.25 eV": 16, "1.5 eV": 13, "2 eV": 13, "3 eV": 12, "5 eV": 11}, "colour_CIELAB": {"L*": 70, "a*": 1, "b*": -1, "C*": 1}, "sunlight_absorbed_by_an_opaque_piece_percent": 51, "daylight_through_a_10_nm_film_percent": 33, "width_of_hyperbolic_range_eV": 0.0, "absorption_of_a_small_sphere_in_water_um2_per_um3": {"400 to 700 nm": 13, "700 to 1350 nm": 7.9}, "mean_interband_ε2_from_800_to_2500_nm": 22}, "ground_state": {"method": "r²SCAN", "program": "dft", "energy_above_hull_meV_per_atom": 9, "magnetic_order": "none"}, "notes_on_the_results": {"notes": ["The free electrons' plasma energy is 3.97 eV (5.5 along b, 3.2 at 7° from a and 2.6 nearly perpendicular to the ab plane). The plasmon is given for light polarised in the direction in which the crystal conducts best. That polarisation's ε₁ first rises through zero at 1.51 eV, but with an ε₂ of 9.2 that is too damped to count as a plasmon. The lowest zero that is sharp, or has little loss, is the plasmon at 18.24 eV.", "For light polarised in the direction in which the crystal conducts best, the ε₂ of the transitions between bands is already over 1 at 0.3 eV, the lowest energy that is looked at, so no onset is given. A clear window, in which it stays under 1 just above the plasmon, is looked for only where the plasmon lies under 5 eV.", "At 633 nm, depending on the polarisation, the reflectance runs from 41 to 44%, a contrast of 3 points.", "The absorption of a small sphere of it in water has no strong, clear peak between 0.5 and 5 eV, but rises to 43 μm² per μm³ by 5 eV. The sphere's plasmon needs ε₁ near −3.5 and a small ε₂.", "From 5.12 eV to 6.98 eV, ε₁ is negative for one polarisation and positive for another, and that is the widest of several such stretches. But to count as hyperbolic it has to be larger in size than ε₂ in both, and no such range is 0.05 eV wide. Within that stretch it comes nearest at 6.04 eV, where ε is −1.9 + 9.6i along b and 2.2 + 8.3i nearly perpendicular to the bc plane."]}, "run_times": {"this_property": ["r²SCAN single point with independent-particle optics (8 atoms, 420 k-points, 210-point k-mesh for the optics, 150 bands, k·p interpolation between the k-points): 2.4 min on 4 vCPUs (AMD EPYC)."]}}